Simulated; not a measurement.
{"formula": "Ta6Nb5Au", "space_group": "Immm", "property": "orbital make-up of the electronic states", "method": {"name": "r²SCAN, with Löwdin's projections of the states", "program": "our DFT code", "known_error": "In our tests on 61 crystals, our DFT code and VASP agreed within 0.05 eV on a centre and 1 point on a share nine times in ten, but another choice of orbitals often changes a share by 10 to 60% of itself, and typically moves a centre by 0.1 eV, or by 0.3 for an early metal's d and 0.7 for a metal's p."}, "notes": ["Our DFT code projects the states on free atoms' orbitals, made orthogonal by Löwdin's method, and our own script averages over energy, so counts and shares are approximate.", "A shell's centre is the mean energy of the middle 80% of its filled states, over all its element's atoms, and its marks are the means around their 10% and 90% points. Its count includes its share of the bonds, so a formally empty shell has one too.", "Energies are from the Fermi level, and states are counted down to −12 eV, or −17 for Ta 5d and Nb 4d. A shell may have gaps between its marks, so its centre is a mean and needn't be a level. Weight in a distant band can pull a mark far out, and the centre too.", "Densities of states are of both spins, and are converged to about 5%, except beside narrow peaks and in dips. Those at the Fermi level are averaged over about 0.1 eV, so beside a steep edge they take in its tail.", "The rest of the states lies in shells that aren't named, such as most elements' outer s, or in no orbital, as between the atoms. Most metals' empty p shells aren't projected on, so their neighbours' counts and shares take in part of that weight.", "These states are calculated without spin–orbit coupling, which would split Au 5d and Ta 5d."], "values": {"filled_shells": {"Ta 5d": {"electrons_per_atom": 4.0, "centre_eV": -1.8, "lower_mark_eV": -3.9, "upper_mark_eV": -0.4}, "Nb 4d": {"electrons_per_atom": 4.3, "centre_eV": -1.79, "lower_mark_eV": -3.9, "upper_mark_eV": -0.4}, "Au 5d": {"electrons_per_atom": 9.4, "centre_eV": -5.71, "lower_mark_eV": -5.9, "upper_mark_eV": -4.0}}, "states_at_the_fermi_level_per_eV_per_atom": 1.0, "mean_states_per_eV_per_atom_in_ranges_from_the_fermi_level": {"−1.5 to 0 eV": 1.3, "−0.3 to 0 eV": 1.11, "0 to 0.3 eV": 0.93, "0 to 1.5 eV": 0.68}, "shares_at_the_fermi_level_percent": {"Ta 5d": 44, "Nb 4d": 40, "Au 5d": 1, "the rest": 14}, "states_at_the_fermi_level_per_eV_per_atom_of_its_element": {"Ta 5d": 0.88, "Nb 4d": 0.96, "Au 5d": 0.17}}, "structure": {"cell": {"a": 4.766, "b": 9.245, "c": 9.766}, "sites": [["Ta", "4g", 0, 0.2477, 0], ["Ta", "8l", 0, 0.2528, 0.3298], ["Nb", "2b", 0, 0.5, 0.5], ["Nb", "4i", 0, 0, 0.1673], ["Nb", "4j", 0.5, 0, 0.3322], ["Au", "2c", 0.5, 0.5, 0]], "relaxed_in": "r²SCAN", "starting_structure": "a calculated one from the Alexandria database"}, "ground_state": {"method": "r²SCAN", "program": "our DFT code", "energy_above_hull_meV_per_atom": 35, "magnetic_order": "none"}, "notes_on_the_results": {"notes": ["Within 1.5 eV of the Fermi level the density of states, per eV and atom and averaged over about 0.1 eV, is highest (1.54) at the lower end of that range. Within 1.5 eV of the Fermi level it is lowest (0.46) at the upper end of that range."]}, "run_times": {"this_property": ["Our DFT code, r²SCAN single point with density of states (12 atoms, 8×8×8 k-mesh, 15×15×15 k-mesh for the density of states): 66 s on 16 vCPUs (AMD EPYC)."]}}